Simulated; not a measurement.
{"formula": "CdGaSbSe", "space_group": "R3m", "property": "self-trapping of a carrier as a small polaron", "of": {"carrier": "hole"}, "method": {"name": "r²SCAN+rVV10 supercell at one k-point, searched from several distortions in PBEsol, with the carrier's self-interaction avoided by taking its energy from an orbital of the distorted, neutral cell and its forces from a run with a twentieth of it", "program": "VASP 6.6.1, with our DFT code for the permittivities", "known_error": "In 34 cases in oxides and halides, of which only three were free holes, it agreed with measurement on whether a carrier traps itself."}, "notes": ["A starting distortion around a single atom was calculated for Sb, Ga and Se, and for no other element.", "The values leave out spin–orbit coupling.", "The remaining notes are on the crystal's structure and ground state.", "Without spin–orbit coupling, a narrow gap in r²SCAN+rVV10 of a compound of Sb, Te, Hg or Tl can be too wide as well as too narrow.", "With spin–orbit coupling a gap in r²SCAN+rVV10 is usually too narrow, so it needn't be nearer the real one than the gap without."], "values": {"trapping_energy_eV": 0.0}, "structure": {"cell": {"a": 4.305, "c": 21.238}, "sites": [["Cd", "3a", 0, 0, 0], ["Ga", "3a", 0, 0, 0.4956], ["Sb", "3a", 0, 0, 0.8692], ["Se", "3a", 0, 0, 0.3799]], "relaxed_in": "r²SCAN+rVV10", "starting_structure": "a guess, made by putting other elements into a structure that a learned potential had relaxed, and scaling its cell"}, "ground_state": {"method": "r²SCAN+rVV10", "program": "our DFT code", "energy_above_hull_meV_per_atom": 13, "magnetic_order": "none"}, "notes_on_the_results": {"notes": ["The supercell has 48 atoms, and its images lie 11.4 Å apart. In that cell, at one mean-value k-point, away from Γ, VASP relaxed three starting distortions with PBEsol, in which none bound the hole, and then the likeliest of them with r²SCAN+rVV10. In r²SCAN+rVV10, at that k-point, the undistorted cell's highest filled orbital is 49% on Sb, 25% on Ga and 21% on Se, counting only what lies within spheres about the atoms.", "No self-trapped hole was found. From the likeliest starting structure it spread too far to count as localised in both functionals, even when the forces that it exerts on the atoms were artificially increased. So the trapping energy is given as 0. A large polaron, wider than the cell, isn't ruled out."]}, "run_times": {"this_property": ["Our DFT code, r²SCAN single point, 2 runs (4 atoms): 6 s (108 k-points) and 8 s (392 k-points) on 4 vCPUs (AMD EPYC).", "Our DFT code, r²SCAN single point with band energies, 4 runs (4 atoms, 196 k-points): from 7 s (bands at 21 k-points) to 24 s (bands at 150 k-points) on 4 vCPUs (AMD EPYC), summing to 47 s.", "Our DFT code, r²SCAN DFPT Γ-point phonons, permittivity and Born charges with their ground state (4 atoms, 392 k-points, further k-points of its own for the field's response): 49 s on 16 vCPUs (AMD EPYC)."]}}